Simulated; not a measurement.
{"formula": "Sr2Ni3IrSn4", "space_group": "P-4m2", "property": "plasma frequency and Fermi velocity", "method": {"name": "r²SCAN", "program": "The DFT code and BoltzTraP2 26.3.1", "known_error": "In our tests on 28 metals, its plasma frequencies missed the measured ones by 13% in the median and were mostly too high, most of all in the magnets Fe and FeSn, at 1.7 and 2.6 times the measured."}, "notes": ["BoltzTraP2 interpolated the bands from 252 irreducible k-points. The sums over the Fermi surface are at 300 K, without spin–orbit coupling. The plasma frequency is Drude's, unscreened. All electrons are taken to have one mean free path λ, which isn't calculated. Correlations that make electrons heavier are left out.", "These are the figures of the magnetic order that is given, and can change much with that order."], "caution": "The crystal's structure or ground state is in some doubt; see the notes after the results.", "values": {"plasma_frequency_eV": 4.14, "rms_fermi_velocity_1e5_m_per_s": 5.57, "resistivity_times_mean_free_path_1e-16_ohm_m2": 16.5, "lowest_plasma_frequency_eV": 3.02, "highest_plasma_frequency_eV": 4.6, "resistivity_times_mean_free_path_along_best_axis_1e-16_ohm_m2": 12.9, "resistivity_times_mean_free_path_along_worst_axis_1e-16_ohm_m2": 37.2, "spin_polarisation_of_current_percent": 10}, "structure": {"cell": {"a": 4.439, "c": 10.671}, "sites": [["Sr", "2g", 0, 0.5, 0.2477], ["Ni", "1a", 0, 0, 0], ["Ni", "2g", 0, 0.5, 0.6268], ["Ir", "1b", 0.5, 0.5, 0], ["Sn", "1c", 0.5, 0.5, 0.5], ["Sn", "1d", 0, 0, 0.5], ["Sn", "2g", 0, 0.5, 0.8691]], "relaxed_in": "r²SCAN", "starting_structure": "a calculated one from the Alexandria database"}, "ground_state": {"method": "r²SCAN", "program": "dft", "energy_above_hull_meV_per_atom": 31, "magnetic_order": "ferromagnetic", "kind_of_order_is_decided_in_this_method": false}, "notes_on_the_results": {"notes": ["The plasma frequency is 4.60 eV in the ab plane and 3.02 along c, with a root mean square of 4.14.", "The resistivity times λ is 12.9 × 10⁻¹⁶ Ω m² in the ab plane and 37.2 along c, with a harmonic mean of 16.5.", "The mean plasma frequency is 3.07 eV for the majority spin and 2.78 eV for the minority spin, which add in squares. In these sums the two spins have 0.23 and 0.21 states per eV and atom, with root-mean-square velocities of 5.69 and 5.42 × 10⁵ m/s. With one relaxation time, the current's spin polarisation is 10%, in favour of the majority spin.", "The remaining notes are on the crystal's structure and ground state.", "The magnetic order is undecided, since the lowest states are too close to rank with confidence. DFT often gives a metal weak moments that the real one lacks, so this one's may not be real."]}, "run_times": {"this_property": ["r²SCAN single point with band energies, 5 runs (10 atoms, 512 k-points, spin-polarised): from 26 s (bands at 50 k-points) to 77 s (bands at 320 k-points) on 16 vCPUs (AMD EPYC), summing to 4.6 min.", "BoltzTraP2, band interpolation and Boltzmann transport, 3 runs (10 atoms, 16 bands): from 7 s (50 irreducible k-points) to 10 s (252 irreducible k-points) on 4 vCPUs (AMD EPYC), summing to 25 s.", "Together these used 76 vCPU-minutes."]}}